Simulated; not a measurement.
{"formula": "LaYTe3", "space_group": "Cmcm", "property": "phonon spectrum", "method": {"name": "harmonic phonons by finite displacements in r²SCAN+rVV10", "program": "The DFT code for the forces and phonopy 4.13 for the interpolation, with our own scripts for the force constants and sums", "known_error": "In our tests of r²SCAN on insulators without moments, the highest optical frequency at Γ, without any longitudinal shift, was typically 1.3% from the measured one (91 crystals) and the entropy at 298 K 1.2% (62), with nine in ten within about 6 and 4%, but one soft polar mode was 30% too low."}, "notes": ["The force constants are from frozen waves at 6 distinct wavevectors, on a superlattice that is at least 8 Å across.", "The LO–TO splitting is from Born charges and ε∞ found by perturbation theory with r²SCAN.", "The optical frequencies at Γ are without the shift of the longitudinal modes.", "On a superlattice under 10 Å across the displacements may be off by 5% or more, since it has few of the long waves on which they rest.", "The sums over the modes are given whether or not the crystal survives to each temperature, and leave out anharmonicity and thermal expansion.", "An instability between the calculated wavevectors could be missed, as could a weak one to a uniform strain.", "The Debye temperature is that of a Debye spectrum with the same mean frequency, and can lie far from the usual one, which rests on the sound waves.", "The dispersion's lines are in the reciprocal axes of the conventional cell, and run from Γ up to the wave that doubles the primitive cell. A point with * is interpolated, which is least sure for the lowest branches, and can make a real mode imaginary. At ζ = 0 the longitudinal modes have their shift for that direction. On a superlattice under 10 Å across, a low mode with * can be off by half or more, as one was in our test of HfVGe.", "Wavevectors q are in the reciprocal axes of the conventional cell. After ≡ comes the shortest equivalent one.", "The values leave out spin–orbit coupling.", "The remaining notes are on the crystal's structure and ground state.", "With spin–orbit coupling a gap in r²SCAN+rVV10 is usually too narrow, so it needn't be nearer the real one than the gap without."], "caution": "The crystal's structure or ground state is in some doubt; see the notes after the results.", "values": {"has_imaginary_modes": false, "highest_frequency_cm-1": 210, "optical_frequencies_at_gamma_cm-1": [46, 49, 50, 54, 62, 66, 67, 69, 79, 95, 95, 98, 98, 109, 111, 123, 125, 127, 129, 131, 133, 135, 154, 159, 171, 181, 189], "highest_longitudinal_frequency_at_gamma_cm-1": 210, "frequencies_at_zone_boundary_cm-1": {"q = (1, 0, 0) ≡ (0, 1, 0)": [21, 33, 43, 43, 44, 50, 58, 59, 64, 68, 71, 72, 77, 87, 97, 100, 109, 110, 119, 121, 128, 130, 133, 135, 149, 161, 170, 173, 190, 198], "q = (0, 0, 1/2)": [24, 24, 30, 30, 44, 44, 63, 63, 70, 70, 75, 75, 101, 101, 101, 101, 115, 115, 118, 118, 130, 130, 131, 131, 134, 134, 168, 168, 200, 200], "q = (1, 0, 1/2) ≡ (0, 1, 1/2)": [35, 35, 40, 40, 44, 44, 61, 61, 65, 65, 73, 73, 98, 98, 99, 99, 107, 107, 114, 114, 125, 125, 133, 133, 145, 145, 178, 178, 194, 194], "q = (1/2, 1/2, 1/2)": [47, 47, 59, 59, 63, 63, 68, 68, 74, 74, 85, 85, 93, 93, 107, 107, 109, 109, 118, 118, 127, 127, 140, 140, 143, 143, 162, 162, 189, 189], "q = (1/2, 1/2, 0)": [51, 52, 53, 55, 57, 63, 67, 68, 69, 71, 84, 85, 94, 94, 97, 107, 107, 118, 119, 121, 126, 139, 140, 142, 147, 148, 156, 163, 178, 188]}, "dispersion_cm-1": {"(ζ, 0, 0)": {"ζ = 0": [0, 0, 0, 46, 49, 50, 54, 62, 66, 67, 69, 79, 95, 95, 98, 98, 109, 113, 123, 125, 127, 129, 133, 135, 154, 159, 171, 181, 185, 189], "ζ = 1/2*": [51, 51, 54, 56, 56, 65, 65, 69, 70, 73, 81, 84, 86, 96, 102, 108, 108, 118, 119, 120, 125, 139, 141, 143, 144, 147, 157, 166, 177, 188], "ζ = 1": [21, 33, 43, 43, 44, 50, 58, 59, 64, 68, 71, 72, 77, 87, 97, 100, 109, 110, 119, 121, 128, 130, 133, 135, 149, 161, 170, 173, 190, 198]}, "(0, ζ, 0)": {"ζ = 0": [0, 0, 0, 46, 49, 50, 54, 62, 66, 67, 72, 79, 95, 95, 98, 98, 109, 111, 123, 125, 127, 129, 131, 135, 150, 154, 159, 180, 189, 198], "ζ = 1/2*": [18, 27, 39, 40, 50, 50, 54, 54, 64, 65, 66, 81, 81, 97, 98, 104, 106, 110, 120, 123, 126, 129, 133, 134, 150, 157, 166, 177, 189, 198], "ζ = 1": [21, 33, 43, 43, 44, 50, 58, 59, 64, 68, 71, 72, 77, 87, 97, 100, 109, 110, 119, 121, 128, 130, 133, 135, 149, 161, 170, 173, 190, 198]}, "(0, 0, ζ)": {"ζ = 0": [0, 0, 0, 48, 49, 50, 54, 62, 66, 67, 69, 79, 95, 95, 98, 109, 111, 117, 123, 125, 127, 129, 131, 133, 135, 154, 164, 171, 181, 210], "ζ = 1/4*": [11, 15, 27, 40, 42, 49, 59, 61, 65, 71, 77, 82, 84, 99, 102, 105, 115, 116, 121, 122, 128, 129, 131, 133, 134, 142, 165, 170, 189, 208], "ζ = 1/2": [24, 24, 30, 30, 44, 44, 63, 63, 70, 70, 75, 75, 101, 101, 101, 101, 115, 115, 118, 118, 130, 130, 131, 131, 134, 134, 168, 168, 200, 200]}}, "density_of_states": {"bin_width_cm-1": 20, "percent_of_modes": [0, 4, 15, 18, 12, 16, 15, 10, 5, 6, 0]}, "mean_frequency_cm-1": 103, "mean_frequency_by_element_cm-1": {"La": 94, "Y": 133, "Te": 96}, "debye_temperature_of_the_mean_frequency_K": 198, "widest_gap_cm-1": 0, "zero_point_energy_meV_per_atom": 19.2, "vibrational_free_energy_meV_per_atom": {"50 K": 18, "100 K": 10, "200 K": -19, "298 K": -60, "600 K": -231, "1000 K": -518}, "vibrational_entropy_J_per_K_mol_atoms": {"50 K": 8.1, "100 K": 20.0, "200 K": 35.5, "298 K": 45.1, "600 K": 62.3, "1000 K": 75.0}, "isochoric_heat_capacity_J_per_K_mol_atoms": {"50 K": 13.1, "100 K": 20.5, "200 K": 23.7, "298 K": 24.3, "600 K": 24.8, "1000 K": 24.9}, "isochoric_specific_heat_at_298_K_J_per_g_K": 0.199, "mean_on_site_force_constant_N_per_m": {"La": 85, "Y": 105, "Te": 81}, "rms_displacement_along_one_axis_at_298_K_Å": {"La": 0.109, "Y": 0.1, "Te": 0.107}, "rms_displacement_along_one_axis_at_0_K_Å": {"La": 0.04, "Y": 0.042, "Te": 0.041}, "rms_displacement_by_axis_at_298_K_Å": {"La": {"a": 0.087, "b": 0.117, "c": 0.12}, "Y": {"a": 0.099, "b": 0.103, "c": 0.099}, "Te": {"a": 0.1, "b": 0.107, "c": 0.115}}}, "structure": {"cell": {"a": 4.362, "b": 14.216, "c": 10.85}, "sites": [["La", "4c", 0, 0.25, 0.25], ["Y", "4a", 0, 0, 0], ["Te", "4c", 0, 0.9134, 0.25], ["Te", "8f", 0, 0.3549, 0.562]], "relaxed_in": "r²SCAN+rVV10", "starting_structure": "a calculated one from the Alexandria database"}, "ground_state": {"method": "r²SCAN+rVV10", "program": "dft", "energy_above_hull_meV_per_atom": 5, "magnetic_order": "none"}, "notes_on_the_results": {"notes": ["The zone's boundary is listed only where a wave doubles the cell. The softest mode there has 61% of its kinetic energy on Te, 20% on La and 19% on Y, and moves the atoms mostly along c.", "The spectrum has no gap wider than 6 cm⁻¹.", "The remaining notes are on the crystal's structure and ground state.", "In r²SCAN+rVV10, a gap as narrow as this crystal's is often half the real one, or less."]}, "run_times": {"this_property": ["r²SCAN+rVV10 single point (10 atoms, 192 k-points): 31 s on 4 vCPUs (AMD EPYC).", "r²SCAN+rVV10 single point, 47 runs: from 20 s (10 atoms, 192 k-points) to 71 s (20 atoms, 96 k-points) on 16 vCPUs (AMD EPYC), summing to 37 min.", "r²SCAN DFPT permittivity and Born charges with their ground state (10 atoms, 108 k-points, further k-points of its own for the field's response): 87 s on 16 vCPUs (AMD EPYC).", "phonopy, phonon spectrum and thermal properties from given force constants (10 atoms): 3 s on 4 vCPUs (AMD EPYC).", "phonopy, phonon density of states from given force constants (10 atoms): 2 s on 4 vCPUs (AMD EPYC).", "phonopy, phonon dispersion from given force constants (10 atoms): 2 s on 4 vCPUs (AMD EPYC).", "Together these used 10 vCPU-hours."]}}